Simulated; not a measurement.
{"formula": "Ba6P2NF3", "space_group": "C2/m", "property": "band gap under pressure", "method": {"name": "r²SCAN+rVV10, from cells of slightly less and more volume with the shape and atoms relaxed, at 0 K", "program": "dft", "known_error": "In our tests of r²SCAN on nine mostly stiff crystals without moments, the gap's dE/d ln V was on average 1.0 eV from the measured one and its dE/dP 7 meV per GPa, though a soft crystal's error per GPa can be many times that."}, "notes": ["The remaining notes are on the crystal's structure and ground state.", "The gap in r²SCAN+rVV10 is typically 20 to 30% too narrow, by our tests."], "structure": {"cell": {"a": 7.515, "b": 13.47, "c": 6.945, "beta": 108.73}, "sites": [["Ba", "4i", 0.2416, 0, 0.7617], ["Ba", "8j", 0.2191, 0.1458, 0.2475], ["P", "4g", 0, 0.3269, 0], ["N", "2a", 0, 0, 0], ["F", "2d", 0, 0.5, 0.5], ["F", "4h", 0, 0.1253, 0.5]], "relaxed_in": "r²SCAN+rVV10", "starting_structure": "a calculated one from the Alexandria database"}, "values": {"gap_slope_with_pressure_meV_per_GPa": -95.9, "gap_slope_with_log_volume_eV": 1.68, "least_direct_gap_slope_with_log_volume_eV": 1.68, "hydrostatic_bulk_modulus_GPa": 17.5}, "ground_state": {"method": "r²SCAN+rVV10", "program": "dft", "energy_above_hull_meV_per_atom": 88, "band_gap_eV": 1.21, "magnetic_order": "none"}, "notes_on_the_results": {"notes": ["With 2% less and more volume (steps of 0.02 in ln V), and the shape and atoms relaxed, the pressure changes by +0.28 and −0.42 GPa, which is a bulk modulus of 17.5 GPa. Each 1% of volume changes a by −0.04%, b by 0.44% and c by 0.33%, and the angles too.", "The r²SCAN+rVV10 gap changes by −35 meV when squeezed and by +33 meV when stretched, so dE/d ln V is 1.68 eV and dE/dP is −95.9 meV per GPa.", "The gap stays direct, so the least direct gap has nearly the same slope."]}, "run_times": {"this_property": ["r²SCAN+rVV10 relaxation in a fixed cell, 9 runs (12 atoms, 120 k-points): from 12 s (2 steps) to 19 s (4 steps) on 16 vCPUs (AMD EPYC), summing to 2.4 min.", "r²SCAN+rVV10 single point with band energies, 3 runs (12 atoms, 30 k-points, bands at 44 k-points): 7 s each on 16 vCPUs (AMD EPYC), summing to 21 s.", "Together these used 43 vCPU-minutes."]}}